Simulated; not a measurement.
{"formula": "Sc6P2O", "space_group": "P2_1/c", "property": "optical response and colour of a metal", "method": {"name": "r²SCAN", "program": "dft", "known_error": "In our tests on 21 metals, its reflectance near 633 nm missed the measured one by 4 percentage points in the median, but by 19 to 28 in copper, TiN and AuAl₂, and in an earlier test by 38 in VN."}, "notes": ["The spectrum is that of independent particles, without local fields or spin–orbit coupling. The free electrons' damping isn't calculated, but taken as 0.1 eV. The transitions between bands are smeared by 0.1 eV, and their lifetimes, which would smooth peaks and dips, are left out.", "A reflectance is a flat surface's at normal incidence, and the colour is that of its mirror reflection in daylight. They and ε are means over polarisations. The film is free-standing and has that mean ε, and the sunlight is AM1.5G. The sphere is far smaller than the wavelength, and a value for a range is a mean over photon energy. The dip is the lowest clear local minimum from 390 to 750 nm, and its place is only rough.", "The lowest plasmon is taken as the first energy at which ε₁ rises through zero with an ε₂ under 2, or under 5 if that zero is sharp. The strongest peak of energy loss can lie far higher. Over 8 eV ε₁ often grazes zero, so the plasmon can be many eV wide, and another zero could have counted. Its energy hasn't been tested against measurement."], "structure": {"cell": {"a": 5.772, "b": 6.679, "c": 10.037, "beta": 123.45}, "sites": [["Sc", "4e", 0.1137, 0.029, 0.251], ["Sc", "4e", 0.1991, 0.6883, 0.0516], ["Sc", "4e", 0.3791, 0.1687, 0.0496], ["P", "4e", 0.3169, 0.1202, 0.7527], ["O", "2a", 0, 0, 0]], "relaxed_in": "r²SCAN", "starting_structure": "a calculated one from the Alexandria database"}, "values": {"unscreened_plasma_energy_of_free_electrons_eV": 1.47, "least_unscreened_plasma_energy_over_polarisations_eV": 1.39, "polarisation_of_plasmon_and_onset": "in the direction in which the crystal conducts best", "lowest_plasmon_eV": 15.93, "interband_onset_eV": null, "reflectance_percent": {"450 nm": 33, "550 nm": 41, "633 nm": 45, "650 nm": 46}, "permittivity_at_633_nm": {"ε1": -0.03, "ε2": 12}, "dip_in_reflectance": {"wavelength_nm": 410, "reflectance_percent": 29}, "interband_ε2": {"0.5 eV": 44, "0.75 eV": 32, "1 eV": 27, "1.25 eV": 20, "1.5 eV": 19, "2 eV": 11, "3 eV": 6.7, "5 eV": 7.5}, "plasmonic_quality_−ε1/ε2_at_633_nm": 0.0, "colour_CIELAB": {"L*": 70, "a*": 0, "b*": 10, "C*": 10}, "sunlight_absorbed_by_an_opaque_piece_percent": 53, "daylight_through_a_10_nm_film_percent": 41, "width_of_hyperbolic_range_eV": 0.0, "absorption_of_a_small_sphere_in_water_um2_per_um3": {"400 to 700 nm": 22, "700 to 1350 nm": 7.3}, "mean_interband_ε2_from_800_to_2500_nm": 27}, "ground_state": {"method": "r²SCAN", "program": "dft", "energy_above_hull_meV_per_atom": 5, "magnetic_order": "none"}, "notes_on_the_results": {"notes": ["The free electrons' plasma energy is 1.47 eV (1.5 at 23° from c, 1.5 along b and 1.4 at 11° from a). The plasmon is given for light polarised in the direction in which the crystal conducts best. That polarisation's ε₁ first rises through zero at 0.25 eV, but with an ε₂ of 88 that is too damped to count as a plasmon. The lowest zero that is sharp, or has little loss, is the plasmon at 15.93 eV.", "Up to 8 eV, the mean ε₂ of the transitions between bands has a local peak of 8.7 at 4.4 eV. For light polarised in the direction in which the crystal conducts best, the ε₂ of the transitions between bands is already over 1 at 0.3 eV, the lowest energy that is looked at, so no onset is given. A clear window, in which it stays under 1 just above the plasmon, is looked for only where the plasmon lies under 5 eV.", "At 633 nm, by axis, ε is −1.6 + 14i along b, −0.08 + 12i at 15° from c and 1.6 + 9.9i at 48° from a. Depending on the polarisation, the reflectance runs from 39 to 50%, a contrast of 11 points.", "Between 0.5 and 5 eV, a small sphere of it in water absorbs with its most prominent peak at 2.74 eV, where its cross-section for each volume is 27 μm² per μm³ and ε is 0.82 + 6.7i for the polarisation that absorbs most. By 5 eV that cross-section has risen further, to 54. The sphere's plasmon needs ε₁ near −3.5 and a small ε₂.", "From 0.62 eV to 1.63 eV, ε₁ is negative for one polarisation and positive for another, and that is the widest of several such stretches. But to count as hyperbolic it has to be larger in size than ε₂ in both, and no such range is 0.05 eV wide. Within that stretch it comes nearest at 0.88 eV, where ε is −4.6 + 25i nearly perpendicular to the ab plane and 10 + 31i at 9° from a."]}, "run_times": {"this_property": ["r²SCAN single point with independent-particle optics (18 atoms, 200 k-points, 100-point k-mesh for the optics, 239 bands, k·p interpolation between the k-points): 55 s on 16 vCPUs (AMD EPYC)."]}}